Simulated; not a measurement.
{"material": "amorphous SiO₂/largely crystalline HfO₂ with an oxide layer of 50% In and 50% U", "family": "dipole layers between amorphous silica and largely crystalline hafnia", "design": {"dopant": "U", "codopant": "In", "share": 50}, "added_cations_1e14_per_cm2": {"In": 3.63, "U": 3.63}, "method": "Learned potentials made this structure. NEP89 quenched the two films, and PET-MAD relaxed them, and then, with every mass set to 25 u, melted the middle of the stack at 5000 K, held it at 3200 K for 4.5 ps, cooled it to 1400 K in 9 ps and then to 100 K, and relaxed it. r²SCAN at 500 eV (PAW, Γ point, dipole correction) then relaxed it for up to 12 steps, towards 0.12 eV/Å. Atoms tagged 0 stayed where the potentials put them, and those tagged 2 moved as one body. The undoped stacks' and crystalline oxides' values were calculated beforehand in the DFT code, with the same PAW files. A threshold shift is the vacuum step of a blank, which is the same stack with a layer of HfO₂, less this stack's.", "check_against_measurements": "This method missed its check: for six elements, differences between mean shifts were 0.32 V off, where 0.25 was allowed and predicting no change gives 0.44. That supports a large change's direction, and not its size. The other quantities are unchecked. No measured shift was compared for In. No measured shift was compared for U.", "limits": "There is no silicon channel, gate metal or fixed charge, and the layer was put at the interface by hand. The potentials have no explicit long-range electrostatics. PET-MAD's energies favour large dipoles more than r²SCAN's do, so it probably exaggerates differences between layers. The slab's free faces can set its gap. The melt's height is fixed by an assumed volume for each oxide, which the added thickness mostly repeats.", "note": "This is one small glass. Its step scatters from glass to glass by 0.6 to 1.2 V, depending on the layer, so only the mean of many is a prediction. A state's shares are as the DFT code divides it among the atoms, and another division would give other shares.", "zero_of_the_shifts": "The blank only adds HfO₂ to HfO₂, which should shift nothing, yet its vacuum step lies 0.26 ± 0.05 V from that of the stack with no layer, for an unknown cause. So the zero of these shifts is unsure by about that much, and those from the blank were mostly more negative than the measured ones. This layer's mean shift is negative from the blank and positive from the stack with no layer, so the calculation doesn't show which way it moves a threshold.", "threshold_shift_of_all_cells_V": {"mean": -0.14, "standard_error": 0.062, "cells": 125, "mean_from_the_stack_with_no_layer": 0.115}, "r2SCAN": {"vacuum_step_hafnia_less_silica_eV": -1.999, "slab_gap_eV": 1.518, "highest_filled_state_shares": {"O": 0.95, "Si": 0.02, "Hf": 0.01, "In": 0.01, "U": 0.01}, "lowest_empty_state_shares": {"O": 0.09, "Si": 0.0, "Hf": 0.0, "In": 0.0, "U": 0.91}, "threshold_shift_V": 0.318, "largest_force_left_eV_per_angstrom": 0.055, "dopants": {"In": {"effective_coordination_number": 4.55, "oxygen_bond_angstrom": 2.122, "share_of_its_oxygens_on_Si": 0.6, "share_of_its_oxygens_on_Hf": 0.27}, "U": {"effective_coordination_number": 4.25, "oxygen_bond_angstrom": 1.986, "share_of_its_oxygens_on_Si": 0.17, "share_of_its_oxygens_on_Hf": 0.61}}, "Si_O_Si_bridges": 41, "oxygens_on_one_Si": 14, "O_O_bonds": 0}, "structure_from_the_learned_potentials": {"cell_angstrom": [10.5, 10.5, 30.0], "elements": "O O Si O O Si O Si Si O O O Si O O O O O O O O O O Si O O O O O Si Si O Si Si O O O O Si O O O O Si Si O Si Si Si O O Si Si O Si O O O Si O O O Si O Si O O Si O O O Si O O Hf O O O Hf O Hf O O O O O O Hf O O Hf O O O O O Hf O Hf O Hf O Hf O Hf Hf O Hf Hf Hf O Hf O O Hf O O Hf O Hf O Hf O O O O O O O O Hf Hf O Hf O O O O Hf O Hf O O O O In O U O O O O In U O O O O O O O U O U O O O In In O", "tags": "10111001000001111011110001100110010111100010001010000010110100100001101012122121121112211211112112221122221222212121212211221221111211122221121211111111111111111111111111", "positions_angstrom": [[6.598, 7.664, 13.862], [4.267, 9.809, 8.833], [2.432, 3.914, 15.105], [2.098, 9.836, 12.608], [1.145, 1.829, 12.456], [1.011, 0.326, 6.786], [6.202, 9.382, 6.912], [7.798, 0.334, 12.282], [4.406, 6.244, 7.254], [1.91, 1.123, 5.684], [3.037, 5.492, 7.645], [6.726, 3.792, 5.225], [10.164, 8.204, 6.673], [1.104, 6.344, 9.977], [3.844, 1.35, 12.603], [0.8, 4.053, 14.94], [8.901, 0.284, 13.449], [7.624, 4.59, 7.643], [2.256, 8.694, 10.26], [0.607, 9.508, 19.012], [4.946, 6.006, 12.515], [3.1, 2.445, 14.947], [8.337, 10.475, 7.903], [10.288, 6.881, 9.214], [7.386, 8.302, 8.952], [1.785, 3.902, 9.354], [7.94, 9.582, 11.239], [5.408, 3.419, 7.506], [9.9, 5.67, 8.208], [2.866, 8.62, 11.81], [6.491, 6.468, 12.757], [10.489, 1.35, 7.491], [3.357, 1.663, 6.211], [1.397, 4.871, 10.605], [8.288, 2.269, 6.571], [0.135, 4.425, 11.482], [2.755, 4.976, 11.499], [8.883, 4.012, 16.954], [7.871, 8.105, 10.503], [9.252, 4.658, 5.721], [2.946, 2.609, 7.492], [0.332, 9.541, 6.06], [4.432, 8.896, 11.663], [2.288, 4.052, 7.82], [7.985, 3.82, 6.253], [8.599, 2.178, 9.207], [7.289, 2.253, 10.155], [4.647, 9.438, 7.292], [2.704, 9.978, 9.37], [0.233, 6.815, 6.038], [1.908, 10.267, 8.01], [6.268, 4.406, 8.496], [8.918, 1.454, 7.809], [4.84, 5.424, 5.889], [8.765, 1.246, 14.758], [10.433, 8.205, 8.287], [5.834, 2.902, 14.687], [6.618, 3.752, 9.937], [7.622, 9.087, 7.566], [9.292, 7.344, 10.397], [4.16, 0.255, 6.439], [5.475, 5.844, 8.463], [2.342, 0.893, 12.111], [4.175, 7.852, 7.045], [10.364, 5.351, 6.676], [8.543, 8.26, 6.513], [1.026, 4.237, 6.819], [3.39, 5.797, 12.72], [7.318, 5.208, 13.318], [4.233, 2.712, 5.295], [8.499, 6.351, 15.777], [5.255, 3.833, 5.91], [8.222, 9.883, 19.395], [6.738, 0.83, 24.715], [8.757, 3.097, 18.693], [6.741, 4.33, 24.725], [1.487, 0.828, 24.716], [5.241, 1.004, 17.038], [2.782, 9.571, 24.346], [7.045, 1.958, 19.126], [9.494, 8.216, 19.17], [9.508, 2.578, 22.956], [3.458, 9.188, 17.569], [3.362, 9.926, 20.013], [5.921, 5.426, 16.371], [9.18, 7.83, 24.768], [6.786, 6.077, 22.763], [6.784, 5.938, 20.593], [1.351, 6.822, 15.906], [6.783, 9.58, 22.758], [3.762, 0.557, 18.322], [10.492, 6.416, 18.688], [5.716, 0.742, 21.188], [3.316, 6.749, 17.816], [6.787, 2.586, 22.761], [5.454, 7.938, 21.078], [1.571, 2.756, 20.467], [1.535, 6.074, 22.763], [2.785, 2.574, 24.349], [6.739, 7.831, 24.716], [6.745, 9.499, 20.659], [0.448, 4.354, 21.173], [8.034, 9.577, 24.342], [4.255, 9.573, 22.956], [0.121, 0.828, 23.242], [8.035, 2.576, 24.346], [5.155, 3.51, 18.403], [8.035, 6.077, 24.348], [2.784, 6.072, 24.351], [0.12, 7.827, 23.242], [3.928, 7.824, 24.773], [7.121, 0.155, 17.61], [3.933, 4.322, 24.775], [0.153, 2.733, 19.128], [5.369, 7.824, 23.245], [9.474, 9.095, 17.221], [4.257, 6.074, 22.962], [1.612, 9.49, 20.736], [1.487, 7.824, 24.718], [0.124, 4.327, 23.246], [7.961, 4.579, 19.845], [1.243, 6.015, 20.322], [9.179, 0.824, 24.767], [9.506, 9.578, 22.95], [3.098, 5.021, 14.107], [3.927, 0.819, 24.769], [1.537, 2.584, 22.762], [8.724, 2.812, 14.248], [5.466, 4.373, 21.135], [5.618, 9.756, 18.996], [6.717, 7.25, 15.756], [5.374, 4.326, 23.25], [4.419, 7.39, 15.431], [5.54, 2.548, 20.316], [2.73, 0.716, 10.453], [4.26, 2.577, 22.962], [1.533, 9.575, 22.759], [9.183, 4.325, 24.769], [5.369, 0.824, 23.243], [0.157, 7.897, 20.999], [4.196, 8.11, 19.242], [1.49, 4.327, 24.724], [2.635, 7.529, 20.369], [9.507, 6.077, 22.959], [6.807, 8.837, 16.85], [10.292, 5.6, 16.532], [7.946, 1.827, 11.59], [4.233, 5.061, 17.897], [8.968, 1.204, 17.74], [4.081, 10.14, 14.891], [2.52, 4.643, 19.606], [2.757, 4.328, 16.647], [5.061, 0.248, 11.2], [0.211, 0.173, 17.234], [1.387, 9.476, 15.769], [2.638, 7.295, 12.762], [6.312, 0.361, 12.944], [7.948, 7.578, 20.336], [0.86, 0.863, 21.076], [1.972, 1.115, 17.608], [10.218, 1.076, 15.465], [2.777, 8.208, 15.635], [5.488, 6.398, 19.081], [4.929, 1.288, 14.693], [3.564, 2.056, 19.859], [7.454, 0.861, 15.627], [6.137, 1.189, 9.818], [10.434, 3.308, 13.127], [7.495, 4.353, 15.2], [6.936, 7.098, 11.321]]}, "structure_after_r2SCAN": {"cell_angstrom": [10.5, 10.5, 30.0], "elements": "O O Si O O Si O Si Si O O O Si O O O O O O O O O O Si O O O O O Si Si O Si Si O O O O Si O O O O Si Si O Si Si Si O O Si Si O Si O O O Si O O O Si O Si O O Si O O O Si O O Hf O O O Hf O Hf O O O O O O Hf O O Hf O O O O O Hf O Hf O Hf O Hf O Hf Hf O Hf Hf Hf O Hf O O Hf O O Hf O Hf O Hf O O O O O O O O Hf Hf O Hf O O O O Hf O Hf O O O O In O U O O O O In U O O O O O O O U O U O O O In In O", "tags": "10111001000001111011110001100110010111100010001010000010110100100001101012122121121112211211112112221122221222212121212211221221111211122221121211111111111111111111111111", "positions_angstrom": [[6.692, 7.716, 13.752], [4.267, 9.809, 8.833], [2.504, 3.943, 15.05], [2.162, 9.851, 12.602], [1.181, 1.835, 12.437], [1.011, 0.326, 6.786], [6.202, 9.382, 6.912], [7.814, 0.332, 12.233], [4.406, 6.244, 7.254], [1.91, 1.123, 5.684], [3.037, 5.492, 7.645], [6.726, 3.792, 5.225], [10.164, 8.204, 6.673], [1.136, 6.372, 9.939], [3.889, 1.375, 12.533], [0.876, 4.101, 14.886], [8.946, 0.278, 13.37], [7.624, 4.59, 7.643], [2.275, 8.696, 10.263], [0.706, 9.627, 18.879], [5.009, 6.009, 12.501], [3.181, 2.479, 14.874], [8.337, 10.475, 7.903], [10.288, 6.881, 9.214], [7.386, 8.302, 8.952], [1.808, 3.902, 9.358], [7.944, 9.581, 11.201], [5.408, 3.419, 7.506], [9.9, 5.67, 8.208], [2.91, 8.634, 11.793], [6.55, 6.484, 12.69], [10.489, 1.35, 7.491], [3.357, 1.663, 6.211], [1.441, 4.91, 10.573], [8.288, 2.269, 6.571], [0.178, 4.494, 11.464], [2.804, 5.017, 11.461], [8.98, 4.068, 16.818], [7.892, 8.103, 10.476], [9.252, 4.658, 5.721], [2.946, 2.609, 7.492], [0.332, 9.541, 6.06], [4.477, 8.892, 11.644], [2.288, 4.052, 7.82], [7.985, 3.82, 6.253], [8.599, 2.178, 9.207], [7.286, 2.271, 10.136], [4.647, 9.438, 7.292], [2.701, 9.975, 9.359], [0.233, 6.815, 6.038], [1.908, 10.267, 8.01], [6.268, 4.406, 8.496], [8.918, 1.454, 7.809], [4.84, 5.424, 5.889], [8.857, 1.284, 14.642], [10.433, 8.205, 8.287], [5.91, 2.947, 14.552], [6.619, 3.766, 9.943], [7.622, 9.087, 7.566], [9.32, 7.358, 10.41], [4.16, 0.255, 6.439], [5.475, 5.844, 8.463], [2.381, 0.905, 12.079], [4.175, 7.852, 7.045], [10.364, 5.351, 6.676], [8.543, 8.26, 6.513], [1.026, 4.237, 6.819], [3.452, 5.82, 12.682], [7.407, 5.248, 13.256], [4.233, 2.712, 5.295], [8.586, 6.418, 15.695], [5.255, 3.833, 5.91], [8.345, 9.953, 19.239], [6.896, 0.943, 24.554], [8.881, 3.165, 18.553], [6.899, 4.442, 24.564], [1.645, 0.941, 24.555], [5.344, 1.088, 16.895], [2.94, 9.683, 24.186], [7.175, 2.037, 18.98], [9.624, 8.286, 19.052], [9.666, 2.691, 22.795], [3.567, 9.27, 17.415], [3.482, 10.03, 19.856], [6.002, 5.471, 16.284], [9.337, 7.943, 24.607], [6.944, 6.189, 22.603], [6.92, 6.029, 20.438], [1.469, 6.869, 15.762], [6.941, 9.693, 22.597], [3.868, 0.654, 18.172], [10.626, 6.509, 18.547], [5.853, 0.853, 21.03], [3.426, 6.837, 17.664], [6.945, 2.699, 22.601], [5.589, 8.042, 20.912], [1.709, 2.844, 20.324], [1.693, 6.187, 22.603], [2.943, 2.687, 24.188], [6.897, 7.944, 24.556], [6.863, 9.605, 20.505], [0.604, 4.458, 21.012], [8.192, 9.689, 24.181], [4.413, 9.685, 22.795], [0.279, 0.941, 23.081], [8.193, 2.689, 24.185], [5.27, 3.582, 18.244], [8.193, 6.19, 24.188], [2.941, 6.184, 24.19], [0.278, 7.94, 23.082], [4.086, 7.937, 24.613], [7.226, 0.224, 17.473], [4.091, 4.435, 24.615], [0.287, 2.83, 18.981], [5.527, 7.937, 23.085], [9.626, 9.171, 17.066], [4.415, 6.187, 22.802], [1.745, 9.595, 20.583], [1.644, 7.936, 24.558], [0.282, 4.44, 23.085], [8.085, 4.671, 19.678], [1.394, 6.114, 20.181], [9.337, 0.937, 24.606], [9.664, 9.691, 22.789], [3.179, 5.043, 14.067], [4.085, 0.932, 24.608], [1.695, 2.697, 22.602], [8.798, 2.847, 14.149], [5.599, 4.48, 20.974], [5.728, 9.866, 18.85], [6.811, 7.31, 15.642], [5.532, 4.439, 23.089], [4.532, 7.447, 15.319], [5.674, 2.653, 20.162], [2.72, 0.72, 10.426], [4.418, 2.689, 22.801], [1.691, 9.688, 22.599], [9.341, 4.438, 24.609], [5.527, 0.937, 23.083], [0.287, 8.0, 20.844], [4.323, 8.211, 19.095], [1.648, 4.44, 24.563], [2.763, 7.649, 20.217], [9.665, 6.19, 22.799], [6.927, 8.885, 16.748], [10.393, 5.667, 16.396], [7.929, 1.834, 11.571], [4.342, 5.143, 17.78], [9.105, 1.272, 17.591], [4.153, 10.203, 14.795], [2.691, 4.765, 19.466], [2.839, 4.358, 16.591], [5.083, 0.228, 11.119], [0.335, 0.24, 17.083], [1.472, 9.49, 15.647], [2.703, 7.316, 12.763], [6.33, 0.353, 12.9], [8.081, 7.662, 20.195], [0.993, 0.971, 20.92], [2.086, 1.199, 17.429], [10.338, 1.128, 15.308], [2.89, 8.258, 15.516], [5.601, 6.491, 18.931], [5.004, 1.342, 14.586], [3.684, 2.151, 19.707], [7.559, 0.922, 15.529], [6.142, 1.21, 9.767], [10.514, 3.351, 13.073], [7.576, 4.388, 15.112], [6.943, 7.073, 11.237]]}, "run_times": ["melt and quench of 2 cells with the learned potential PET-MAD, 64 runs (170 atoms): 2,720 to 5,560 s each on 4 vCPUs (AMD EPYC, Intel Xeon).", "r²SCAN relaxation, 128 runs (170 atoms): 458 to 3,159 s each on 16 vCPUs (AMD EPYC, Intel Xeon).", "HSE06 single point, 4 runs (170 atoms): 828 to 1,350 s each on 16 vCPUs (AMD EPYC, Intel Xeon)."]}